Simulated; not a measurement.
{"formula": "GeTe", "space_group": "R3m", "property": "the elastic constants, and the bulk, shear and Young's moduli", "method": {"name": "small strains, starting from the crystal as relaxed in vdW-DF3-opt2", "program": "VASP 6.6.1", "run_in": "vdW-DF3-opt2", "as_run": ["VASP strained the relaxed crystal, in vdW-DF3-opt2."], "by_quantity": ["bulk modulus: vdW-DF3-opt2, Hill's mean"], "in_general": "The cell is strained slightly along each independent direction, its atoms are relaxed, and the elastic constants are read from the stresses, in the ground state's own method and magnetic order. The moduli are Hill's means for a dense polycrystal at 0 K. They say how a perfect crystal gives at first, and nothing of when it yields or breaks. Our DFT code, VASP or ABINIT gives the forces and stresses, and our own scripts fit the constants to them. Outside our DFT code they also relax the atoms, and they correct VASP's stress for its cutoff."}, "notes": ["VASP strained the relaxed crystal, in vdW-DF3-opt2."], "caution": "Some of these results are doubtful; see the notes after them.", "structure": {"cell": {"a": 4.205, "c": 10.734}, "sites": [["Ge", "3a", 0, 0, 0], ["Te", "3a", 0, 0, 0.4715]], "relaxed_in": "vdW-DF3-opt2", "starting_structure": "a calculated one from the Materials Project"}, "values": {"bulk_modulus_in_GPa": 37, "shear_modulus_in_GPa": 28, "Young's_modulus_in_GPa": 67}, "notes_on_the_results": {"notes": ["Elastic constants in GPa (atoms relaxed under strains of about 1%, x along a and y in the plane of a and b): C₁₁ = 94.2, C₁₂ = 17.5, C₁₃ = 21.5, C₃₃ = 43.4, C₄₄ = 33.9, C₁₄ = −19.5.", "A polycrystal, by Hill's mean: bulk modulus 37.0 GPa, shear modulus 27.9 GPa, Young's modulus 66.8 GPa, Poisson's ratio 0.20. The crystal is so anisotropic that the mean is only a rough guide, since Reuss's and Voigt's bounds put the shear modulus between 23.1 and 32.7 GPa."]}, "run_times": {"this_calculation": ["The learned potential PET-OMat, finite-difference Hessian to precondition DFT's relaxation, 5 runs (2 atoms): 8 to 10 s each on 4 vCPUs (Intel Xeon), summing to 43 s.", "VASP, vdW-DF3-opt2 relaxation in a fixed cell for the elastic constants, 5 runs (2 atoms, 1,024 k-points): from 62 s (2 steps) to 2.1 min (3 steps) on 16 vCPUs, summing to 7.5 min.", "Together these used 2.1 vCPU-hours."]}}